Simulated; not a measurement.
{"formula": "Sr2Au3Zn5", "space_group": "P-4m2", "property": "plasma frequency and Fermi velocity", "method": {"name": "r²SCAN", "program": "The DFT code and BoltzTraP2 26.3.1", "known_error": "In our tests on 28 metals, its plasma frequencies missed the measured ones by 13% in the median and were mostly too high, most of all in the magnets Fe and FeSn, at 1.7 and 2.6 times the measured."}, "notes": ["BoltzTraP2 interpolated the bands from 654 irreducible k-points. The sums over the Fermi surface are at 300 K, without spin–orbit coupling. The plasma frequency is Drude's, unscreened. All electrons are taken to have one mean free path λ, which isn't calculated. Correlations that make electrons heavier are left out."], "structure": {"cell": {"a": 4.256, "c": 11.574}, "sites": [["Sr", "2g", 0, 0.5, 0.251], ["Au", "1a", 0, 0, 0], ["Au", "2g", 0, 0.5, 0.847], ["Zn", "1b", 0.5, 0.5, 0], ["Zn", "1c", 0.5, 0.5, 0.5], ["Zn", "1d", 0, 0, 0.5], ["Zn", "2g", 0, 0.5, 0.6237]], "relaxed_in": "r²SCAN", "starting_structure": "a calculated one from the Alexandria database"}, "values": {"plasma_frequency_eV": 5.04, "rms_fermi_velocity_1e5_m_per_s": 7.11, "resistivity_times_mean_free_path_1e-16_ohm_m2": 15.0, "lowest_plasma_frequency_eV": 3.46, "highest_plasma_frequency_eV": 5.66, "resistivity_times_mean_free_path_along_best_axis_1e-16_ohm_m2": 11.8, "resistivity_times_mean_free_path_along_worst_axis_1e-16_ohm_m2": 32.9}, "ground_state": {"method": "r²SCAN", "program": "dft", "energy_above_hull_meV_per_atom": 87, "magnetic_order": "none"}, "notes_on_the_results": {"notes": ["The plasma frequency is 5.66 eV in the ab plane and 3.46 along c, with a root mean square of 5.04. On their own k-mesh, these sums have 0.40 states per eV and atom at the Fermi level.", "The resistivity times λ is 11.8 × 10⁻¹⁶ Ω m² in the ab plane and 32.9 along c, with a harmonic mean of 15.0.", "The remaining notes are on the crystal's structure and ground state.", "Another structure of this formula, one from Alexandria in space group Ibam, lies 68 meV per atom below the crystal."]}, "run_times": {"this_property": ["r²SCAN single point with band energies (10 atoms, 256 k-points, bands at 50 k-points): 47 s on 4 vCPUs (Intel Xeon).", "r²SCAN single point with band energies, 6 runs (10 atoms, 256 k-points): from 8 s (bands at 105 k-points) to 72 s (bands at 654 k-points) on 16 vCPUs, summing to 3.3 min.", "BoltzTraP2, band interpolation and Boltzmann transport, 4 runs (10 atoms): from 10 s (9 bands, 50 irreducible k-points) to 14 s (10 bands, 654 irreducible k-points) on 4 vCPUs (AMD EPYC), summing to 50 s.", "Together these used 59 vCPU-minutes."]}}